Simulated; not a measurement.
{"property": "formation energy and charge levels of a defect in a 2D semiconductor or insulator", "host": "monolayer WSSe (Janus 2H)", "formula": "WSSe", "defect": "an adatom of Al on the Se face", "symbol": "Al_ad", "series": ["Adatoms on the Se face, in monolayer WSSe, with what is put in changing", "Monolayers with Al as an adatom, with the host changing"], "method": "Plane-wave PAW DFT in our DFT code, on a free-standing monolayer that repeats only in its plane, with no symmetry and no vibrations. r²SCAN+rVV10 made 76 rough relaxations in a cell of 48 sites at one k-point, from different sites, remade bonds, random moves and net spins, and from the lowest neutral shapes among 120 relaxations in the learned potential PET-MAD and in another. r²SCAN+rVV10 relaxed the lowest few at each charge in the main cell of 108 sites at Γ, and HSE06, which has no dispersion here, relaxed the lowest few of those, and each charge's shape at the next. r²SCAN+rVV10 also tried HSE06's lowest. rev-vdW-DF2 relaxed only r²SCAN+rVV10's lowest, or failing that HSE06's. Each of these three functionals has its own lattice, which is held. Forces were brought under 0.025 eV/Å. The charges from −2 to +2 were tried. The screened hybrid is a single point on HSE06's structure. It is r²SCAN with a share of exact exchange that follows the sheet's calculated screening, from 7% at short range to 100% at long range. Spin–orbit coupling is only in the values that name it, which are single points with any moment along the normal. Each listed charge's lowest state in the main cell was tested by our DFT code's search for lower electronic states. A charged cell is corrected to a lone defect by our own form of the dielectric-slab correction (after Komsa and others, Phys. Rev. X 4, 031044), with r²SCAN+rVV10's static polarisabilities and the far atoms' potentials.", "lab_check_and_known_error": "This kind missed its lab check for levels, sites and ionisation energies, and passed it for the type of doping. The levels were measured by tunnelling in Mo and W dichalcogenides on substrates, while these sheets are free, and are themselves uncertain by 0.1 to 0.35 eV. With spin–orbit shifts added, HSE06's one-electron levels missed 21 measured depths by 0.30 eV on average (14% of the gap, against a mark of 10%), mostly by being shallower, and ordered 87% of clearly different pairs rightly. Its charge transition levels missed 12 by 0.29 eV (15%), the screened hybrid's by 0.27 (14%), and both ordered only 55% rightly. HSE06 had the measured type of doping in 24 of 26 cases, and the site, shape or spin in 10 of 14, some of them measured on thicker crystals, and two hosts' ionisation energies missed by 3% on average. Before doubtful measurements were set aside those were 25 of 29, 10 of 15 and, for three hosts, 6%. No formation energy was checked against a measurement. In r²SCAN+rVV10, and mostly in Mo and W dichalcogenides, a cell about twice as large moved formation energies and levels by 0.02 eV on average (under 1% of the mean energy or gap), though a shallow carrier's can move by 0.2. In that functional VASP repeated 49 formation energies to 0.02 eV on average (0.7% of their mean size), and 99 levels to under 0.01 eV (0.3% of the gap). In 59 cases from across this kind, a search with three times the starts found an HSE06 state that was over 0.1 eV lower (4% of a typical gap) at 10 of 195 charges, by up to 0.85 eV, though at none in a Mo or W dichalcogenide.", "definitions": "A defect counts as named while its guests stay near their sites and no other atom leaves its own by most of a bond. Other defects of the same atoms, such as swaps, weren't searched in full. Charge transition levels are thermodynamic, between the lowest shapes and spins found at each charge, and include the weakly screened energy of charging a sheet in vacuum. Of the band gaps, only the screened hybrid's and G₀W₀'s have that energy too, so a level just beyond another method's edge (a negative depth) can be inside a free sheet's gap. The screened hybrid's depths can be a few tenths of an eV too large, as its gap is mostly wider than G₀W₀'s and lacks spin–orbit coupling. A substrate or a dielectric would narrow the gap, and make donors and acceptors shallower. A carrier spreads over the cell if its mean weight on the outer half of the atoms is over 60% of that on all. A charge that is only such a carrier isn't counted, and a method that doesn't hold a charge has no value for its levels. A defect that is positive at mid-gap acts as a donor, and one that is negative as an acceptor, while a neutral one may still be a deep trap. There two charges are given where a level lies within 0.1 eV, and a neutral defect's spread carrier counts as given up. The screening length is 2π times the in-plane polarisability. One-electron levels are Kohn–Sham eigenvalues above that method's valence band, aligned by the far atoms with no charge correction. They're among the ten bands on either side of the last filled one, less those that spread over the cell. Without spin or spin–orbit coupling each holds two electrons. HSE06's solid reservoirs have r²SCAN+rVV10's cells, which are scaled to its own minimum unless they hold layers, chains or molecules. In a limit that is rich in one of the host's elements, the monolayer sets the other's, and no further compound is considered. A method in which the monolayer is unstable against its elements has no such limits. Heights count from the bent sheet, and nearest atoms are in Å from the defect's middle, with z along the normal. Moments are Hirshfeld's. A small v is a vacancy.", "notes": ["Al_ad(-1) has another spin within 0.05 eV in HSE06, so its spin is undecided.", "At the charge +2, r²SCAN+rVV10 didn't hold a further hole at the defect.", "At the charge -2, r²SCAN+rVV10 didn't hold a further electron at the defect.", "In the screened hybrid the charge -1 is stable over less than 0.15 eV, which is within the method's error."], "host_values": {"vacuum": "Energies count from the mean of the two faces' vacuum levels. In HSE06 that of the S face, at positive z, lies 0.74 eV above the Se face's.", "lattice_constants_Å": {"HSE06": [3.222], "r²SCAN+rVV10": [3.234], "rev-vdW-DF2": [3.238]}, "bonds_in_HSE06_Å": {"W–S": [2.41], "W–Se": [2.52]}, "band_gap_eV": {"HSE06": 2.24, "screened hybrid": 2.76, "r²SCAN+rVV10": 1.85, "rev-vdW-DF2": 1.74, "r²SCAN+rVV10 with spin–orbit coupling": 1.58, "G₀W₀ from r²SCAN, on HSE06's structure": 2.54}, "valence_band_from_the_vacuum_eV": {"HSE06": -5.82, "screened hybrid": -6.12, "r²SCAN+rVV10": -5.67, "rev-vdW-DF2": -5.64, "r²SCAN+rVV10 with spin–orbit coupling": -5.43}, "static_screening_length_in_r²SCAN+rVV10_Å": 41.2, "formation_energy_eV_per_formula_unit": {"HSE06": -2.31, "r²SCAN+rVV10": -2.05, "rev-vdW-DF2": -1.95}}, "formation_energy_when_neutral_eV": {"from fcc Al": {"HSE06": 2.79, "r²SCAN+rVV10": 2.81, "rev-vdW-DF2": 2.35}}, "energy_released_as_the_free_neutral_atom_joins_the_sheet_eV": {"HSE06": 0.64, "r²SCAN+rVV10": 0.93, "rev-vdW-DF2": 1.0}, "charge_with_the_Fermi_level_at_mid_gap": {"HSE06": "+1", "screened hybrid": "+1", "r²SCAN+rVV10": "+1", "rev-vdW-DF2": "+1"}, "charges_stable_within_the_gap": {"HSE06": [1, 0], "screened hybrid": [1, 0, -1]}, "charge_transition_levels": [{"transition": "(+1/0)", "from_the_vacuum_eV": {"HSE06": -4.26, "screened hybrid": -4.33, "r²SCAN+rVV10": -4.38, "rev-vdW-DF2": -4.53, "r²SCAN+rVV10 with spin–orbit coupling": -4.39}, "above_the_valence_band_eV": {"HSE06": 1.56, "screened hybrid": 1.78, "r²SCAN+rVV10": 1.29, "rev-vdW-DF2": 1.11, "r²SCAN+rVV10 with spin–orbit coupling": 1.04}, "below_the_conduction_band_eV": {"HSE06": 0.68, "screened hybrid": 0.98, "r²SCAN+rVV10": 0.56, "rev-vdW-DF2": 0.63, "r²SCAN+rVV10 with spin–orbit coupling": 0.54}}, {"transition": "(0/-1)", "from_the_vacuum_eV": {"HSE06": -3.36, "screened hybrid": -3.43, "r²SCAN+rVV10": -3.52, "rev-vdW-DF2": -3.71, "r²SCAN+rVV10 with spin–orbit coupling": -3.55}, "above_the_valence_band_eV": {"HSE06": 2.45, "screened hybrid": 2.68, "r²SCAN+rVV10": 2.15, "rev-vdW-DF2": 1.93, "r²SCAN+rVV10 with spin–orbit coupling": 1.88}, "below_the_conduction_band_eV": {"HSE06": -0.21, "screened hybrid": 0.08, "r²SCAN+rVV10": -0.29, "rev-vdW-DF2": -0.19, "r²SCAN+rVV10 with spin–orbit coupling": -0.3}}], "agreement_of_the_methods": "HSE06, r²SCAN+rVV10 and rev-vdW-DF2 agree on the sign of the formation energy from the elements, and span 0.46 eV, or 16% of the largest. HSE06, screened hybrid, r²SCAN+rVV10 and rev-vdW-DF2 agree on its charge at mid-gap. From the vacuum, the 4 functionals' (+1/0) levels span 0.27 eV, or 12% of HSE06's gap. From the vacuum, the 4 functionals' (0/-1) levels span 0.35 eV, or 16% of HSE06's gap.", "states": [{"charge": 1, "method": "HSE06", "net_spin_μB": 0, "structure": "One Al lies 2.00 Å beyond the sheet's outer plane of atoms, in line with a site of W along the normal, with 3 Se at 2.76 Å.", "Bader_charges_e": ["Al +0.88"], "one_electron_levels_in_the_gap_eV": {"HSE06": ["2.14 (×2): empty, 43% on W, 29% on Se, 15% on Al, 13% on S"], "r²SCAN+rVV10 with spin–orbit coupling": ["1.44 (×2): empty", "1.50 (×4): empty"]}, "charge_correction_eV": 0.85, "nearest_atoms": ["Al 0.00 0.00 -3.64", "Se -1.66 -0.96 -1.65", "Se 1.66 -0.96 -1.65", "Se 0.00 1.91 -1.65", "W 0.00 0.00 0.01"]}, {"charge": 0, "method": "HSE06", "net_spin_μB": 1, "structure": "One Al lies 2.20 Å beyond the sheet's outer plane of atoms, bridging two atoms, with 2 Se at 2.73 Å.", "largest_moments_μB": ["Al 0.34", "W 0.07", "W 0.06", "W 0.06"], "Bader_charges_e": ["Al +0.56"], "one_electron_levels_in_the_gap_eV": {"HSE06": ["1.67: up, filled, 34% on Al, 32% on W, 25% on Se, 8% on S"], "r²SCAN+rVV10 with spin–orbit coupling": ["1.25: filled"]}, "nearest_atoms": ["Al 0.00 0.00 -3.82", "Se -1.02 -1.29 -1.64", "Se 0.61 1.53 -1.64", "Se 2.23 -1.29 -1.64", "Se -2.62 1.51 -1.65"]}, {"charge": -1, "method": "HSE06", "net_spin_μB": 0, "structure": "One Al lies 2.12 Å beyond the sheet's outer plane of atoms, bridging two atoms, with 2 Se at 2.64 Å.", "Bader_charges_e": ["Al +0.56"], "one_electron_levels_in_the_gap_eV": {"HSE06": ["1.82: filled, 42% on W, 27% on Se, 19% on Al, 12% on S"], "r²SCAN+rVV10 with spin–orbit coupling": ["1.38 (×2): filled"]}, "charge_correction_eV": 0.79, "nearest_atoms": ["Al 0.00 0.00 -3.75", "Se -1.62 -0.11 -1.67", "Se 1.62 -0.11 -1.67", "Se 0.00 2.70 -1.66", "Se 0.00 -2.87 -1.71", "W 0.00 0.85 0.04"], "next_states_found": [{"higher_by_eV": {"HSE06": 0.04}, "net_spin_μB": 2, "structure": "One Al lies 2.25 Å beyond the sheet's outer plane of atoms, bridging two atoms, with 2 Se at 2.74 Å."}, {"higher_by_eV": {"HSE06": 0.07}, "net_spin_μB": 2, "structure": "One Al lies 2.52 Å beyond the sheet's outer plane of atoms, in line with a site of Se along the normal, with 1 Se at 2.49 Å."}]}], "run_times": ["r²SCAN+rVV10 single point in our DFT code (48 atoms): 16 s on 4 vCPUs (AMD EPYC).", "r²SCAN+rVV10 rough relaxations of the search, up to eight in turn, in our DFT code, 19 runs (49 atoms): 62 to 7,429 s each on 4 vCPUs (AMD EPYC 9755).", "relaxations with a learned potential, and not DFT (49 atoms): 5 s on one shared H100.", "relaxations with the learned potential PET-MAD, and not DFT (49 atoms): 83 s on 16 vCPUs (AMD EPYC).", "r²SCAN+rVV10 single point in our DFT code, 5 runs (108 to 109 atoms): 33 to 109 s each on 16 vCPUs (AMD EPYC, Intel Xeon 6975P-C, Intel Xeon Platinum 8124M).", "r²SCAN+rVV10 relaxation in our DFT code, 13 runs (109 atoms): 81 to 1,575 s each on 16 vCPUs (AMD EPYC 9755, Intel Xeon 6975P-C).", "HSE06 single point in our DFT code (108 atoms): 14 s on one H200.", "HSE06 relaxation in our DFT code, 10 runs (109 atoms): 12 to 48 s each on one H100.", "HSE06 search for a lower electronic state in our DFT code, 4 runs (109 atoms): 36 to 60 s each on one H100.", "r²SCAN+rVV10 search for a lower electronic state in our DFT code, 4 runs (109 atoms): 295 to 641 s each on 16 vCPUs (AMD EPYC 9755, Intel Xeon 6975P-C, Intel Xeon Platinum 8488C).", "screened hybrid single point in our DFT code (108 atoms): 34 s on one H200.", "screened hybrid single point with a search for a lower electronic state in our DFT code, 3 runs (109 atoms): 41 to 92 s each on one H100.", "rev-vdW-DF2 single point in our DFT code (108 atoms): 26 s on 16 vCPUs (AMD EPYC).", "rev-vdW-DF2 relaxation with a search for a lower electronic state in our DFT code, 3 runs (109 atoms): 103 to 227 s each on 16 vCPUs (AMD EPYC 9755, Intel Xeon 6975P-C, Intel Xeon Platinum 8488C).", "r²SCAN+rVV10 spin–orbit single point in our DFT code (108 atoms): 15 s on one H200.", "r²SCAN+rVV10 spin–orbit single point with a search for a lower electronic state in our DFT code, 3 runs (109 atoms): 19 to 33 s each on one H100."]}